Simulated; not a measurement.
{"film": "amorphous InGaZnO₄ of low density (5.53 g/cm³)", "defect": "one added F", "method": "Plane-wave PAW DFT in our DFT code, at the one k-point (¼, ¼, ¼) and at the film's own fixed lattice. r²SCAN found the structures, with the middle of a smooth cutoff at 330 eV in the searches and then at 540 eV. HSE06, DD-PBE0 and HISS are single points at those structures, at 510 eV. DD-PBE0 has 1/ε∞ = 0.292 of exact exchange, by the film's calculated ε∞, and HISS is a double range-separated hybrid. An even number of electrons was relaxed without spin, and then tested for a lower magnetic state in r²SCAN, but not in the hybrids. \"HSE06, relaxed\" is no single point, but has each structure converged again in HSE06. At each charge DFT relaxed starting structures about the site. Where a first round of those gave a form of the wanted sort, with an even number of electrons, a learned potential proposed more. The lowest form of that sort was taken, which needn't be the lowest in the cell. Where hops were searched, it then settled, step by step, into any lower minimum that it reaches with its charge kept, either over less than 0.2 eV or, if that minimum is no hop away, by a way no higher than its lowest hop. The film wasn't annealed about it. Only the ion F⁻ was searched, between the film's atoms or in the place of an O that it pushes out. The first starts lay within about 3.5 Å of the chosen O, and were followed wherever they relaxed to. A formation energy has the Fermi level at the same method's conduction edge, counts F from ½F₂ at rest, and has Kumagai and Oba's correction for a charge's images. A site that has no such form, as one that traps nothing, has no value. Two sites that lead to one form count once. Each quantity is over the sites that have it in all the methods shown, if there are at least four, and a method that lacks over a fifth of its sites isn't shown. Any groups are by the metals about the defect's anion, or for a level or a filling about the O that was taken out.", "film's_making": "The film is modelled by 8 cubic, periodic and stoichiometric cells of 168 atoms, with no surface and no hydrogen of their own. A learned potential cooled each from a melt, at 10 K/ps from 1,900 to 700 K, in a swollen box that it then released, which left it less dense, with wider voids. r²SCAN relaxed the cells to zero pressure, though a cube keeps a shear stress of about 1 GPa, and aged them: it put a vacancy (neutral, and +2) or a proton at each O, or a hydride beside each metal atom, relaxed, undid that and relaxed again, and kept any form that was over 0.04 eV lower with no O–O or metal–metal bond. A wider search can still find lower ones. A sputtered or ALD film isn't made so, and its structure may differ.", "known_errors": {"levels": "At 30 sites of ten such defects in three compositions, r²SCAN's search was repeated with up to twice the starts and other random shakes. Of their 55 forms, 51 kept their energy within 0.05 eV. The other four differed by 0.3 to 0.5 eV (20 to 35% of r²SCAN's mean gap), two each way, so a search can miss a lower form. In cells four times as large, relaxed again in r²SCAN at the lower cutoff and with no new search, 55 formation energies moved by 0.13 eV, and 39 levels by 0.12 (root mean squares; both about 9% of that gap). Those of charged added O, of two holes and of two trapped electrons moved by up to 0.5. At the same structures, 16 r²SCAN levels differed in VASP by 0.04 eV, and 47 formation energies by 0.08 (root mean squares; 3 and 6% of that gap)."}, "lab_check": {"levels": "No energy or level of this defect in an amorphous film was compared with a measurement, so those and their trends with composition are unchecked. In crystals, the enthalpies of making ZnF₂ and GaF₃ from their metals' oxides and F₂, with O₂ given off, were compared with measured ones, at 298 K and with r²SCAN's harmonic modes. HSE06's were 2.5% off (0.05 eV for each F; a root mean square), within our bar of 0.2 eV, r²SCAN's and DD-PBE0's 3%, and HISS's 6%. HSE06's gap of amorphous InGaZnO₄ is 21% under measured ones, and DD-PBE0's and HISS's are 8 to 9% over."}, "density_g/cm³": 5.53, "sites": "16 in 8 cells, each an O that was chosen at random, apart from its cell's others", "of_which_had_their_hops_searched,_and_so_could_settle_lower": 15, "mean_gap_eV": {"r²SCAN": 1.37, "HSE06": 2.52, "DD-PBE0": 3.63, "HISS": 3.42, "HSE06, relaxed": 2.6}, "the formation energy at charge −1, in eV": {"sites": 14, "mean": {"r²SCAN": -3.41, "HSE06": -3.39, "DD-PBE0": -3.9, "HISS": -3.99, "HSE06, relaxed": -3.41}, "standard_deviation": {"r²SCAN": 0.25, "HSE06": 0.3, "DD-PBE0": 0.32, "HISS": 0.4, "HSE06, relaxed": 0.3}, "least": {"HISS": -4.69}, "most": {"r²SCAN": -3.15, "HSE06": -2.99, "DD-PBE0": -3.48, "HISS": -3.47, "HSE06, relaxed": -3.02}, "HSE06's_mean_by_the_metals": {"InGa": "-3.32 at 3 sites", "InZn": "-3.82 at 3 sites"}}}